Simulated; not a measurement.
{"material": "amorphous SiO₂/largely crystalline HfO₂ with an oxide layer of 75% Nb and 25% Ta", "family": "dipole layers between amorphous silica and largely crystalline hafnia", "design": {"dopant": "Ta", "codopant": "Nb", "share": 75}, "added_cations_1e14_per_cm2": {"Nb": 5.44, "Ta": 1.81}, "method": "Learned potentials made this structure. NEP89 quenched the two films, and PET-MAD relaxed them, and then, with every mass set to 25 u, melted the middle of the stack at 5000 K, held it at 3200 K for 4.5 ps, cooled it to 1400 K in 9 ps and then to 100 K, and relaxed it. r²SCAN at 500 eV (PAW, Γ point, dipole correction) then relaxed it for up to 12 steps, towards 0.12 eV/Å. Atoms tagged 0 stayed where the potentials put them, and those tagged 2 moved as one body. The undoped stacks' and crystalline oxides' values were calculated beforehand in the DFT code, with the same PAW files. A threshold shift is the vacuum step of a blank, which is the same stack with a layer of HfO₂, less this stack's.", "check_against_measurements": "This method missed its check: for six elements, differences between mean shifts were 0.32 V off, where 0.25 was allowed and predicting no change gives 0.44. That supports a large change's direction, and not its size. The other quantities are unchecked. No measured shift was compared for Nb.", "limits": "There is no silicon channel, gate metal or fixed charge, and the layer was put at the interface by hand. The potentials have no explicit long-range electrostatics. PET-MAD's energies favour large dipoles more than r²SCAN's do, so it probably exaggerates differences between layers. The slab's free faces can set its gap. The melt's height is fixed by an assumed volume for each oxide, which the added thickness mostly repeats.", "note": "This is one small glass. Its step scatters from glass to glass by 0.6 to 1.2 V, depending on the layer, so only the mean of many is a prediction. A state's shares are as the DFT code divides it among the atoms, and another division would give other shares.", "zero_of_the_shifts": "The blank only adds HfO₂ to HfO₂, which should shift nothing, yet its vacuum step lies 0.26 ± 0.05 V from that of the stack with no layer, for an unknown cause. So the zero of these shifts is unsure by about that much, and those from the blank were mostly more negative than the measured ones.", "threshold_shift_of_all_cells_V": {"mean": -0.292, "standard_error": 0.065, "cells": 128, "mean_from_the_stack_with_no_layer": -0.027}, "r2SCAN": {"vacuum_step_hafnia_less_silica_eV": -1.976, "slab_gap_eV": 3.257, "highest_filled_state_shares": {"O": 0.95, "Si": 0.0, "Hf": 0.05, "Ta": 0.0, "Nb": 0.0}, "lowest_empty_state_shares": {"O": 0.31, "Si": 0.0, "Hf": 0.05, "Ta": 0.02, "Nb": 0.61}, "threshold_shift_V": 0.151, "largest_force_left_eV_per_angstrom": 0.105, "dopants": {"Nb": {"effective_coordination_number": 4.65, "oxygen_bond_angstrom": 1.945, "share_of_its_oxygens_on_Si": 0.18, "share_of_its_oxygens_on_Hf": 0.68}, "Ta": {"effective_coordination_number": 6.37, "oxygen_bond_angstrom": 2.028, "share_of_its_oxygens_on_Si": 0.0, "share_of_its_oxygens_on_Hf": 1.0}}, "Si_O_Si_bridges": 45, "oxygens_on_one_Si": 6, "O_O_bonds": 0}, "structure_from_the_learned_potentials": {"cell_angstrom": [10.5, 10.5, 30.0], "elements": "O Si O O O O O O Si Si O O O Si O O O Si O O Si O O O Si Si O Si Si Si Si O O O O O O Si Si O Si O Si O O O O O Si Si O O O Si O O O Si O O Si O Si O O Si Si O O O O O Hf O O O Hf O O O O O O O O O Hf O Hf O O O O O O O Hf O O O O O Hf O Hf O O O Hf O Hf Hf Hf O O O Hf O Hf Hf O O O Hf Hf O Hf O Hf O O Hf O O O Hf O Hf Hf Hf O Hf O O O O O O O O O Ta O O O Nb O Nb Ta O Nb O Nb O O O O O Nb O Nb O", "tags": "1100001100011111010100011011000110001000100101011100010010010101011010002121112222112222121221221112211112122222121211112112212221221111121221111111111111111111111111111111", "positions_angstrom": [[1.34, 2.709, 12.873], [0.759, 1.15, 9.478], [7.84, 9.416, 5.83], [8.157, 5.403, 7.619], [1.144, 0.239, 6.077], [3.814, 4.537, 5.817], [7.177, 0.901, 9.586], [5.032, 0.155, 10.57], [5.002, 1.686, 6.352], [2.759, 5.348, 6.78], [5.724, 2.92, 5.606], [1.358, 0.134, 10.672], [6.715, 8.8, 10.448], [4.948, 1.487, 11.606], [5.882, 7.109, 12.265], [4.897, 4.736, 12.582], [7.448, 3.324, 9.128], [8.967, 5.069, 11.518], [1.737, 1.59, 8.199], [5.715, 2.277, 12.899], [8.158, 5.497, 5.992], [0.932, 2.723, 5.879], [3.029, 6.828, 6.198], [9.299, 5.026, 9.937], [9.539, 8.031, 11.815], [9.995, 9.21, 8.882], [9.675, 8.449, 10.256], [0.036, 2.508, 11.931], [6.322, 9.556, 6.396], [4.019, 7.942, 6.814], [8.679, 4.283, 8.67], [5.311, 5.647, 10.145], [0.837, 9.58, 18.563], [1.177, 5.092, 6.679], [6.14, 9.698, 8.014], [0.122, 8.522, 5.834], [10.067, 0.983, 12.329], [4.744, 5.787, 8.676], [5.435, 4.437, 6.061], [9.903, 0.354, 8.932], [5.861, 5.623, 11.666], [5.652, 0.36, 5.736], [0.051, 3.935, 6.457], [9.254, 0.894, 19.053], [9.838, 3.474, 7.851], [5.256, 2.615, 10.432], [8.956, 8.503, 7.87], [3.671, 0.982, 12.47], [0.762, 10.347, 12.201], [6.297, 2.231, 9.225], [4.578, 7.365, 8.251], [5.369, 8.294, 5.982], [9.338, 4.465, 5.503], [6.601, 8.529, 12.06], [8.583, 6.984, 5.592], [2.973, 9.179, 6.724], [0.37, 2.487, 10.327], [1.333, 9.26, 6.681], [5.412, 1.902, 7.898], [0.46, 9.15, 16.028], [9.041, 8.372, 6.248], [5.702, 4.141, 15.048], [1.845, 1.586, 6.579], [8.151, 8.502, 12.511], [5.596, 4.886, 7.623], [5.048, 3.563, 13.683], [6.235, 10.077, 9.6], [3.397, 1.702, 6.17], [0.23, 8.86, 12.495], [3.217, 5.222, 8.363], [0.969, 8.95, 8.237], [6.674, 5.241, 5.362], [6.541, 7.783, 24.211], [4.095, 7.715, 18.803], [10.497, 6.044, 24.585], [9.64, 9.547, 20.915], [10.492, 0.391, 17.125], [8.95, 9.516, 17.39], [2.439, 9.54, 24.632], [5.244, 9.532, 24.581], [2.758, 4.285, 22.808], [0.038, 4.296, 22.621], [4.182, 9.54, 20.802], [6.614, 2.673, 20.228], [2.44, 6.034, 24.626], [8.013, 0.786, 22.82], [6.539, 0.783, 24.208], [7.685, 9.536, 24.638], [10.498, 4.271, 20.413], [0.044, 0.787, 22.624], [3.89, 4.249, 19.349], [10.489, 2.547, 24.575], [2.763, 0.785, 22.817], [0.367, 4.599, 15.964], [5.294, 7.777, 22.623], [8.016, 7.79, 22.827], [0.132, 7.536, 20.559], [4.105, 2.411, 20.957], [3.413, 9.61, 17.414], [5.287, 4.282, 22.615], [2.433, 2.539, 24.627], [1.2, 1.721, 18.252], [5.556, 0.808, 20.49], [3.729, 0.677, 15.148], [4.687, 0.892, 16.91], [0.046, 7.801, 22.632], [9.368, 3.99, 18.637], [8.01, 4.291, 22.815], [3.878, 6.034, 23.098], [7.68, 2.536, 24.626], [9.128, 6.04, 23.111], [1.29, 4.288, 24.205], [5.535, 4.387, 20.513], [5.293, 0.779, 22.62], [1.428, 2.784, 20.687], [5.242, 6.028, 24.577], [5.489, 7.826, 20.459], [4.053, 8.276, 15.074], [7.48, 6.382, 18.19], [8.147, 9.591, 19.328], [5.238, 2.535, 24.574], [2.11, 0.524, 20.247], [6.775, 0.579, 18.823], [1.296, 7.79, 24.215], [1.29, 0.789, 24.209], [4.122, 0.924, 18.939], [3.879, 9.536, 23.103], [7.685, 6.033, 24.636], [9.123, 2.54, 23.101], [1.208, 6.907, 18.036], [10.495, 9.548, 24.596], [3.874, 2.536, 23.097], [6.67, 8.166, 18.734], [6.62, 4.429, 18.227], [6.645, 6.064, 20.21], [5.033, 4.246, 16.895], [6.185, 2.274, 16.978], [6.536, 4.284, 24.203], [0.14, 0.991, 20.524], [9.132, 9.54, 23.115], [2.764, 7.788, 22.82], [7.69, 2.417, 18.338], [9.43, 2.568, 21.04], [9.424, 5.954, 21.036], [1.378, 5.791, 20.479], [1.53, 4.167, 18.603], [9.528, 3.727, 12.225], [9.66, 6.432, 12.05], [8.928, 6.705, 16.777], [9.243, 2.111, 16.876], [7.372, 5.062, 11.725], [2.787, 2.526, 19.312], [5.941, 6.565, 16.837], [6.726, 9.545, 20.865], [3.164, 8.509, 12.374], [10.266, 7.934, 17.243], [4.141, 6.167, 20.903], [3.85, 9.598, 13.478], [2.749, 9.541, 19.247], [9.199, 7.663, 19.105], [4.812, 8.182, 16.752], [3.539, 3.226, 14.252], [2.762, 6.097, 19.02], [5.73, 9.567, 12.972], [3.526, 5.663, 17.342], [3.65, 2.736, 17.29], [5.833, 9.66, 16.54], [1.769, 0.028, 13.503], [2.295, 1.821, 14.272], [1.073, 1.816, 15.714], [0.251, 3.436, 17.206], [2.065, 8.067, 20.192]]}, "structure_after_r2SCAN": {"cell_angstrom": [10.5, 10.5, 30.0], "elements": "O Si O O O O O O Si Si O O O Si O O O Si O O Si O O O Si Si O Si Si Si Si O O O O O O Si Si O Si O Si O O O O O Si Si O O O Si O O O Si O O Si O Si O O Si Si O O O O O Hf O O O Hf O O O O O O O O O Hf O Hf O O O O O O O Hf O O O O O Hf O Hf O O O Hf O Hf Hf Hf O O O Hf O Hf Hf O O O Hf Hf O Hf O Hf O O Hf O O O Hf O Hf Hf Hf O Hf O O O O O O O O O Ta O O O Nb O Nb Ta O Nb O Nb O O O O O Nb O Nb O", "tags": "1100001100011111010100011011000110001000100101011100010010010101011010002121112222112222121221221112211112122222121211112112212221221111121221111111111111111111111111111111", "positions_angstrom": [[1.514, 2.747, 12.768], [0.762, 1.148, 9.46], [7.84, 9.416, 5.83], [8.157, 5.403, 7.619], [1.144, 0.239, 6.077], [3.814, 4.537, 5.817], [7.192, 0.906, 9.589], [5.046, 0.126, 10.508], [5.002, 1.686, 6.352], [2.759, 5.348, 6.78], [5.724, 2.92, 5.606], [1.376, 0.126, 10.638], [6.795, 8.805, 10.42], [5.016, 1.468, 11.499], [5.952, 7.113, 12.247], [4.998, 4.685, 12.444], [7.448, 3.324, 9.128], [9.055, 5.076, 11.516], [1.737, 1.59, 8.199], [5.92, 2.187, 12.73], [8.158, 5.497, 5.992], [0.932, 2.723, 5.879], [3.029, 6.828, 6.198], [9.336, 5.01, 9.931], [9.589, 8.039, 11.817], [9.995, 9.21, 8.882], [9.696, 8.459, 10.263], [0.139, 2.534, 11.925], [6.322, 9.556, 6.396], [4.019, 7.942, 6.814], [8.679, 4.283, 8.67], [5.407, 5.685, 10.103], [1.294, 9.509, 18.29], [1.177, 5.092, 6.679], [6.14, 9.698, 8.014], [0.122, 8.522, 5.834], [10.193, 1.02, 12.39], [4.744, 5.787, 8.676], [5.435, 4.437, 6.061], [9.903, 0.354, 8.932], [5.96, 5.644, 11.609], [5.652, 0.36, 5.736], [0.051, 3.935, 6.457], [9.679, 0.779, 18.66], [9.838, 3.474, 7.851], [5.228, 2.618, 10.353], [8.956, 8.503, 7.87], [3.718, 1.062, 12.355], [0.835, 10.345, 12.176], [6.31, 2.229, 9.193], [4.578, 7.365, 8.251], [5.369, 8.294, 5.982], [9.338, 4.465, 5.503], [6.667, 8.534, 12.024], [8.583, 6.984, 5.592], [2.973, 9.179, 6.724], [0.386, 2.481, 10.315], [1.333, 9.26, 6.681], [5.412, 1.902, 7.898], [0.992, 9.08, 15.725], [9.041, 8.372, 6.248], [6.112, 4.091, 14.774], [1.845, 1.586, 6.579], [8.202, 8.501, 12.52], [5.596, 4.886, 7.623], [5.338, 3.516, 13.493], [6.272, 10.066, 9.577], [3.397, 1.702, 6.17], [0.272, 8.876, 12.501], [3.217, 5.222, 8.363], [0.969, 8.95, 8.237], [6.674, 5.241, 5.362], [7.142, 7.7, 23.776], [4.608, 7.598, 18.409], [11.098, 5.962, 24.15], [10.165, 9.441, 20.499], [10.921, 0.317, 16.808], [9.41, 9.406, 16.972], [3.04, 9.458, 24.197], [5.845, 9.449, 24.146], [3.358, 4.203, 22.373], [0.639, 4.214, 22.186], [4.72, 9.441, 20.39], [7.153, 2.544, 19.834], [3.04, 5.952, 24.191], [8.614, 0.704, 22.385], [7.14, 0.701, 23.773], [8.286, 9.454, 24.203], [11.03, 4.184, 19.987], [0.645, 0.705, 22.189], [4.404, 4.179, 18.901], [11.09, 2.465, 24.14], [3.364, 0.703, 22.382], [0.789, 4.553, 15.597], [5.895, 7.695, 22.188], [8.617, 7.708, 22.392], [0.666, 7.471, 20.1], [4.669, 2.359, 20.521], [3.855, 9.506, 17.088], [5.888, 4.2, 22.18], [3.034, 2.457, 24.192], [1.559, 1.62, 18.038], [6.086, 0.716, 20.062], [3.988, 0.598, 14.912], [5.131, 0.748, 16.546], [0.647, 7.719, 22.197], [9.804, 3.965, 18.227], [8.611, 4.209, 22.38], [4.478, 5.952, 22.663], [8.281, 2.454, 24.191], [9.729, 5.958, 22.676], [1.891, 4.206, 23.77], [6.077, 4.291, 20.061], [5.894, 0.696, 22.185], [1.988, 2.734, 20.336], [5.843, 5.945, 24.142], [6.032, 7.722, 20.04], [4.239, 8.098, 14.806], [7.971, 6.26, 17.776], [8.633, 9.479, 18.923], [5.839, 2.453, 24.139], [2.657, 0.451, 19.918], [7.225, 0.447, 18.362], [1.896, 7.708, 23.78], [1.891, 0.707, 23.774], [4.604, 0.822, 18.565], [4.48, 9.453, 22.668], [8.286, 5.951, 24.201], [9.724, 2.458, 22.666], [1.63, 6.834, 17.752], [11.096, 9.466, 24.16], [4.475, 2.454, 22.662], [7.173, 8.053, 18.314], [7.044, 4.322, 17.892], [7.196, 5.98, 19.812], [5.394, 4.15, 16.609], [6.562, 2.193, 16.618], [7.136, 4.202, 23.768], [0.665, 0.897, 20.059], [9.733, 9.458, 22.68], [3.365, 7.706, 22.385], [8.134, 2.313, 17.916], [9.985, 2.481, 20.59], [9.991, 5.886, 20.59], [1.942, 5.682, 20.119], [1.988, 4.075, 18.206], [9.639, 3.752, 12.246], [9.742, 6.443, 12.04], [9.38, 6.621, 16.331], [9.639, 2.031, 16.508], [7.462, 5.073, 11.724], [3.29, 2.434, 18.947], [6.384, 6.437, 16.47], [7.252, 9.455, 20.454], [3.231, 8.454, 12.167], [10.703, 7.836, 16.844], [4.711, 6.058, 20.486], [3.887, 9.471, 13.355], [3.242, 9.468, 18.906], [9.676, 7.572, 18.678], [5.203, 8.0, 16.384], [3.855, 3.205, 14.142], [3.235, 6.039, 18.659], [5.768, 9.597, 12.866], [3.931, 5.623, 16.929], [4.02, 2.606, 16.963], [6.2, 9.481, 16.095], [1.928, -0.019, 13.401], [2.613, 1.832, 14.02], [1.442, 1.776, 15.526], [0.688, 3.376, 16.824], [2.637, 7.94, 19.826]]}, "run_times": ["melt and quench of 2 cells with the learned potential PET-MAD, 64 runs (172 atoms): 2,526 to 6,703 s each on 4 vCPUs (AMD EPYC, Intel Xeon).", "r²SCAN relaxation, 128 runs (172 atoms): 105 to 1,336 s each on 16 vCPUs (AMD EPYC, Intel Xeon).", "HSE06 single point, 4 runs (172 atoms): 536 to 884 s each on 16 vCPUs (AMD EPYC)."]}